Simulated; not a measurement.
{"formula": "MnPd6Au", "space_group": "P4/mmm", "property": "Bader charges", "method": {"name": "r²SCAN, with Bader's analysis of the density", "program": "our DFT code", "known_error": "In our tests on over 100 crystals, our DFT code's and VASP's mean charges of an element differed by 0.01 e in the median, and by about 0.3 e at most, in perchlorates, where our DFT code's match a calculation with all the electrons."}, "notes": ["Sites are numbered by element in the order of the structure's list, and are given only where an element's atoms differ by 0.05 e or more.", "A Bader charge is not an oxidation state: in a salt it's usually smaller, and in an alloy it also counts how the atoms share the space.", "Our own script averages the atoms' charges, and gives any maximum of the density on a bond between two like atoms of a non-metal or metalloid to those atoms.", "Electrons between the atoms, as in an electride, count as an atom's unless the density has a maximum there.", "The values leave out spin–orbit coupling.", "The remaining notes are on the crystal's structure and ground state.", "r²SCAN can give a metal moments that are too large, or that the real one lacks, and can choose the wrong order."], "values": {"mean_charges_e": {"Mn": 0.99, "Pd": -0.14, "Au": -0.17}, "charges_of_unlike_sites_e": {"Pd1": -0.26, "Pd2": 0.02, "Pd3": -0.14}, "mean_basin_volumes_Å3": {"Mn": 10.7, "Pd": 15.6, "Au": 17.3}}, "structure": {"cell": {"a": 3.922, "c": 7.91}, "sites": [["Mn", "1a", 0, 0, 0], ["Pd", "1c", 0.5, 0.5, 0], ["Pd", "1d", 0.5, 0.5, 0.5], ["Pd", "4i", 0, 0.5, 0.2429], ["Au", "1b", 0, 0, 0.5]], "relaxed_in": "r²SCAN", "starting_structure": "a calculated one from the Alexandria database"}, "ground_state": {"method": "r²SCAN", "program": "our DFT code", "energy_above_hull_meV_per_atom": 4, "magnetic_order": "antiferromagnetic"}, "run_times": {"this_property": ["Our DFT code, r²SCAN single point with Bader charges (16 atoms, 392 k-points, spin-polarised): 37 s on 16 vCPUs (AMD EPYC)."]}}